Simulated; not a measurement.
{"material": "amorphous B₀.₇Ge₀.₃O₁.₆₅ on GaN", "family": "amorphous insulators on GaN and silicon carbide", "design": {"channel": "GaN", "host": "B", "guest": "Ge", "share": 0.3, "nitrogen": 0}, "what": "one cell of amorphous B₀.₇Ge₀.₃O₁.₆₅", "formula": "B32Ge14O76", "method": "Quenched from the melt with the learned potential PET-MAD, which also gave the vibrations, and relaxed with its cell in r²SCAN (our DFT code). The gap with vibrations is from one snapshot, so its difference from the gap at rest is noisy. A gap is at Γ. It passes over one filled level for every 20 anions, and up to as many empty ones that are spread over fewer than ten atoms. The optical permittivity is from r²SCAN in VASP.", "check_against_measurements": {"summary": "Barriers for holes were compared with 18 photoemission values from three groups, mostly of simple oxides on GaN. A change of insulator within one group's values was 0.63 eV off, against 1.03 eV for predicting no change, but among the metal oxides alone it was hardly better than predicting no change. Barriers for electrons failed the same check (1.6 eV off, no better than no change), and oxynitrides, the interface's own dipole and the other properties are unchecked.", "properties": {"barrier for holes": {"bar": "missed, with an error in a change of 0.63 eV, where 0.5 was allowed and predicting no change gives 1.03", "least_change_taken_as_resolved": "0.65 eV"}}, "failed": {"barrier for electrons": "an error in a change of 1.63 eV, against a bar of 0.50 and 1.60 for predicting no change"}}, "known_limit": "Against 12 measured cases on GaN and SiC, ten of this method's conduction edges were within about 0.8 eV, as often high as low. MgO's was about 3 eV too low, and that of an oxide of Al and Ti 1.5 eV too high. So a change in the barrier for electrons between insulators was no better than predicting none.", "caveats": ["By our own rule, a cell is partly crystallised if its cations' strongest Bragg peak is over half a perfect crystal's. Glassy ones have 0.15 to 0.4 of it, and some lie between.", "The hybrid's gaps of these glasses can miss those of real films by about 2 eV either way. Silica's is 9.9 eV against a measured 8.9 (Afanas'ev and Stesmans, 2000), and MgO's barriers on GaN are 2.3 eV for holes and 0.1 for electrons, against a measured 1.2 and 2.8 (Supardan and colleagues, 2019)."], "quench_ps": 14.4, "partly_crystallised": false, "density_g_cm3": 2.221, "optical_permittivity_zz": 2.086, "gap_ev": {"r2scan": 5.192, "hse06": 6.423, "dielectric_dependent_pbe0": 9.684, "dielectric_dependent_pbe0_with_vibrations": 9.395}, "cations": {"B": {"anions_around": 2.938, "median_bond_angstrom": 1.369}, "Ge": {"anions_around": 4.0, "median_bond_angstrom": 1.746}}, "largest_force_left_ev_angstrom": 0.045, "structure_from_learned_potential": {"lattice_angstrom": [[12.354, 0.0, 0.0], [0.0, 12.354, 0.0], [0.0, 0.0, 12.354]], "sites_fractional": [["B", 0.6926, 0.1436, 0.6802], ["O", 0.4262, 0.8613, 0.5482], ["O", 0.1449, 0.3724, 0.0277], ["O", 0.3494, 0.5326, 0.7582], ["Ge", 0.4417, 0.5872, 0.8492], ["B", 0.2858, 0.1547, 0.0115], ["O", 0.4523, 0.0377, 0.4847], ["Ge", 0.9737, 0.9196, 0.6842], ["B", 0.6255, 0.0167, 0.2776], ["B", 0.8716, 0.1012, 0.7814], ["Ge", 0.816, 0.017, 0.1334], ["O", 0.2265, 0.5455, 0.9023], ["O", 0.6682, 0.8111, 0.6534], ["O", 0.7017, 0.4579, 0.4021], ["O", 0.2739, 0.9611, 0.4861], ["B", 0.8642, 0.2617, 0.9164], ["B", 0.9429, 0.855, 0.1785], ["O", 0.7421, 0.5102, 0.8048], ["B", 0.5641, 0.7079, 0.1666], ["Ge", 0.1142, 0.5025, 0.9826], ["O", 0.3988, 0.7081, 0.9062], ["Ge", 0.1684, 0.0179, 0.5604], ["O", 0.4947, 0.3451, 0.4062], ["O", 0.6365, 0.3379, 0.5806], ["O", 0.2627, 0.7014, 0.3508], ["O", 0.7712, 0.4758, 0.9895], ["O", 0.4702, 0.6704, 0.12], ["O", 0.1755, 0.462, 0.7311], ["O", 0.8739, 0.1617, 0.8735], ["O", 0.0996, 0.5921, 0.0881], ["O", 0.5083, 0.2329, 0.0933], ["O", 0.9714, 0.2576, 0.1942], ["O", 0.0088, 0.4936, 0.887], ["B", 0.5007, 0.3049, 0.3038], ["O", 0.8912, 0.4217, 0.5224], ["O", 0.8414, 0.8078, 0.1846], ["O", 0.1432, 0.142, 0.5025], ["O", 0.7614, 0.8795, 0.8059], ["O", 0.6528, 0.0768, 0.3671], ["B", 0.4144, 0.0313, 0.8996], ["Ge", 0.8332, 0.4084, 0.395], ["O", 0.6396, 0.8917, 0.4798], ["O", 0.6909, 0.9931, 0.1935], ["Ge", 0.2794, 0.918, 0.7631], ["B", 0.6339, 0.5066, 0.7832], ["B", 0.9565, 0.2516, 0.3038], ["O", 0.6071, 0.8525, 0.9895], ["B", 0.1009, 0.8242, 0.8604], ["B", 0.3825, 0.9553, 0.507], ["Ge", 0.1158, 0.7322, 0.0727], ["O", 0.0389, 0.8016, 0.168], ["O", 0.8199, 0.3434, 0.8564], ["O", 0.2003, 0.8724, 0.8715], ["O", 0.8074, 0.9693, 0.0003], ["B", 0.2476, 0.5131, 0.7971], ["O", 0.4575, 0.4852, 0.9537], ["O", 0.3823, 0.851, 0.2793], ["B", 0.7404, 0.4143, 0.0757], ["B", 0.7811, 0.4429, 0.8844], ["O", 0.5149, 0.022, 0.9503], ["O", 0.1813, 0.1872, 0.995], ["O", 0.8578, 0.2762, 0.3504], ["O", 0.4307, 0.6808, 0.6078], ["B", 0.3206, 0.7721, 0.3142], ["B", 0.5208, 0.9209, 0.9943], ["O", 0.0435, 0.2225, 0.3647], ["B", 0.3853, 0.7809, 0.6131], ["B", 0.857, 0.5077, 0.208], ["O", 0.3519, 0.3121, 0.9284], ["O", 0.2533, 0.7573, 0.0929], ["O", 0.5881, 0.3298, 0.2388], ["O", 0.4183, 0.2426, 0.2634], ["Ge", 0.5944, 0.0263, 0.4874], ["O", 0.2151, 0.0235, 0.6944], ["Ge", 0.7901, 0.6953, 0.1138], ["O", 0.0614, 0.7657, 0.9459], ["B", 0.9555, 0.3574, 0.5839], ["B", 0.1423, 0.2833, 0.9595], ["O", 0.5855, 0.4117, 0.7521], ["Ge", 0.7407, 0.8602, 0.9419], ["O", 0.9395, 0.9665, 0.1853], ["O", 0.8525, 0.8614, 0.6387], ["O", 0.6618, 0.3382, 0.0603], ["B", 0.062, 0.2102, 0.4731], ["O", 0.7937, 0.7344, 0.9781], ["B", 0.4048, 0.3949, 0.9409], ["B", 0.6248, 0.3279, 0.6898], ["O", 0.821, 0.1564, 0.1295], ["B", 0.4182, 0.2112, 0.1562], ["O", 0.3301, 0.0914, 0.9312], ["B", 0.6338, 0.8049, 0.5478], ["O", 0.7895, 0.0977, 0.7066], ["O", 0.4279, 0.8844, 0.045], ["O", 0.5726, 0.5985, 0.7986], ["O", 0.9054, 0.285, 0.0174], ["B", 0.4902, 0.8732, 0.259], ["O", 0.9615, 0.3888, 0.6897], ["O", 0.7854, 0.429, 0.1753], ["B", 0.5882, 0.2987, 0.1323], ["O", 0.5183, 0.5321, 0.5316], ["O", 0.6542, 0.2321, 0.7359], ["O", 0.5206, 0.9769, 0.274], ["O", 0.042, 0.827, 0.7668], ["Ge", 0.0581, 0.4036, 0.787], ["O", 0.3299, 0.1648, 0.1131], ["O", 0.5964, 0.7075, 0.51], ["O", 0.0091, 0.2662, 0.5525], ["B", 0.9008, 0.2312, 0.1142], ["O", 0.9589, 0.0354, 0.7644], ["O", 0.5646, 0.7963, 0.2332], ["B", 0.7605, 0.85, 0.6995], ["O", 0.6327, 0.1003, 0.5991], ["O", 0.0469, 0.944, 0.5649], ["O", 0.9005, 0.4992, 0.3087], ["Ge", 0.3832, 0.75, 0.0405], ["O", 0.4036, 0.9641, 0.8109], ["Ge", 0.5885, 0.4228, 0.4782], ["B", 0.5168, 0.6411, 0.549], ["O", 0.305, 0.8006, 0.6866], ["O", 0.6594, 0.654, 0.1494], ["O", 0.8813, 0.5943, 0.1445], ["O", 0.096, 0.2861, 0.8571]]}, "structure_after_r2scan": {"lattice_angstrom": [[11.924, 0.67, -0.103], [0.67, 12.889, -0.576], [-0.103, -0.576, 12.608]], "sites_fractional": [["B", 0.6724, 0.1346, 0.673], ["O", 0.439, 0.8555, 0.5884], ["O", 0.1231, 0.4153, 0.0223], ["O", 0.3386, 0.5215, 0.7452], ["Ge", 0.4256, 0.5797, 0.8405], ["B", 0.2987, 0.1872, 0.0191], ["O", 0.4347, 0.0007, 0.4884], ["Ge", 0.9674, 0.9057, 0.681], ["B", 0.5933, 0.0164, 0.2802], ["B", 0.8491, 0.088, 0.7774], ["Ge", 0.7751, 0.032, 0.1321], ["O", 0.2048, 0.5484, 0.8805], ["O", 0.6625, 0.8069, 0.6705], ["O", 0.7399, 0.4697, 0.4286], ["O", 0.271, 0.9097, 0.4984], ["B", 0.8536, 0.2569, 0.9115], ["B", 0.9136, 0.8738, 0.1863], ["O", 0.7465, 0.5154, 0.8303], ["B", 0.5665, 0.7115, 0.1492], ["Ge", 0.087, 0.5262, 0.9549], ["O", 0.3684, 0.6997, 0.8998], ["Ge", 0.1549, 0.9863, 0.5562], ["O", 0.5433, 0.3504, 0.4073], ["O", 0.68, 0.342, 0.5841], ["O", 0.362, 0.6742, 0.3758], ["O", 0.8184, 0.483, 0.0015], ["O", 0.4707, 0.6763, 0.104], ["O", 0.1751, 0.4334, 0.7211], ["O", 0.8445, 0.162, 0.8605], ["O", 0.0569, 0.6317, 0.0463], ["O", 0.5139, 0.3075, 0.0827], ["O", 0.9625, 0.2092, 0.1762], ["O", 0.9877, 0.4936, 0.8541], ["B", 0.5396, 0.3314, 0.3001], ["O", 0.9529, 0.4008, 0.5156], ["O", 0.8187, 0.8235, 0.1965], ["O", 0.134, 0.0834, 0.4707], ["O", 0.7814, 0.847, 0.8192], ["O", 0.6357, 0.0431, 0.3787], ["B", 0.4047, 0.0351, 0.9098], ["Ge", 0.8743, 0.4109, 0.3979], ["O", 0.6429, 0.8729, 0.4975], ["O", 0.6435, 0.032, 0.1882], ["Ge", 0.2669, 0.93, 0.7698], ["B", 0.6396, 0.506, 0.794], ["B", 0.9574, 0.2245, 0.2841], ["O", 0.5993, 0.8346, 0.9805], ["B", 0.098, 0.8493, 0.8588], ["B", 0.3805, 0.9241, 0.5248], ["Ge", 0.095, 0.7592, 0.0579], ["O", 0.0186, 0.824, 0.164], ["O", 0.8271, 0.3449, 0.8588], ["O", 0.188, 0.9055, 0.8788], ["O", 0.7792, 0.9621, 0.0069], ["B", 0.2363, 0.5005, 0.7814], ["O", 0.4475, 0.4871, 0.9407], ["O", 0.3785, 0.8371, 0.283], ["B", 0.766, 0.4458, 0.0829], ["B", 0.8031, 0.4481, 0.8959], ["O", 0.5015, 0.0084, 0.9681], ["O", 0.1937, 0.24, 0.0263], ["O", 0.8683, 0.2873, 0.3312], ["O", 0.4406, 0.6797, 0.6284], ["B", 0.3677, 0.7516, 0.3288], ["B", 0.507, 0.9072, 0.9936], ["O", 0.0426, 0.1764, 0.3412], ["B", 0.3924, 0.7797, 0.6392], ["B", 0.8791, 0.5232, 0.2306], ["O", 0.3463, 0.3253, 0.9115], ["O", 0.238, 0.7576, 0.0899], ["O", 0.6065, 0.3797, 0.2359], ["O", 0.4684, 0.2628, 0.2548], ["Ge", 0.5819, 0.0018, 0.4947], ["O", 0.1979, 0.02, 0.688], ["Ge", 0.8002, 0.7012, 0.128], ["O", 0.0476, 0.8103, 0.9405], ["B", 0.9742, 0.315, 0.5711], ["B", 0.1422, 0.3161, 0.9695], ["O", 0.6039, 0.4143, 0.7518], ["Ge", 0.7412, 0.8433, 0.9493], ["O", 0.8965, 0.9816, 0.1992], ["O", 0.8474, 0.8457, 0.644], ["O", 0.6709, 0.3969, 0.0606], ["B", 0.0529, 0.16, 0.4463], ["O", 0.8156, 0.7311, 0.996], ["B", 0.4005, 0.4004, 0.9295], ["B", 0.6454, 0.3303, 0.6848], ["O", 0.786, 0.1604, 0.1071], ["B", 0.4497, 0.2548, 0.1462], ["O", 0.3222, 0.1123, 0.9357], ["B", 0.631, 0.7963, 0.5641], ["O", 0.7615, 0.0701, 0.7078], ["O", 0.4098, 0.8778, 0.0348], ["O", 0.5629, 0.5934, 0.807], ["O", 0.8917, 0.2669, 0.0148], ["B", 0.4786, 0.8723, 0.2535], ["O", 0.9793, 0.3267, 0.6799], ["O", 0.8089, 0.4552, 0.1835], ["B", 0.5984, 0.3616, 0.1276], ["O", 0.5421, 0.5322, 0.5487], ["O", 0.6509, 0.2339, 0.7202], ["O", 0.4914, 0.9738, 0.2733], ["O", 0.0592, 0.8277, 0.757], ["Ge", 0.0592, 0.3849, 0.7765], ["O", 0.3712, 0.1967, 0.1038], ["O", 0.6014, 0.7005, 0.5235], ["O", 0.9894, 0.2144, 0.5262], ["B", 0.8808, 0.2105, 0.0998], ["O", 0.9461, 0.0222, 0.7641], ["O", 0.565, 0.8037, 0.2128], ["B", 0.7621, 0.8336, 0.7122], ["O", 0.603, 0.099, 0.5948], ["O", 0.033, 0.9234, 0.5619], ["O", 0.9331, 0.4983, 0.3231], ["Ge", 0.3697, 0.7513, 0.0318], ["O", 0.3936, 0.9706, 0.818], ["Ge", 0.627, 0.4268, 0.4898], ["B", 0.5302, 0.6383, 0.5644], ["O", 0.3019, 0.8056, 0.7032], ["O", 0.6682, 0.6537, 0.1339], ["O", 0.8948, 0.6156, 0.1919], ["O", 0.1041, 0.2931, 0.8666]]}, "run_times": ["r²SCAN and HSE06 on the channel's crystal in our DFT code (4 atoms): 11 s on 16 vCPUs (Intel Xeon).", "melt, quench and vibrations of the glass with PET-MAD, 6 runs (122 atoms): 2,634 to 3,146 s each on 4 vCPUs (AMD EPYC).", "r²SCAN relaxation of the glass in our DFT code, 6 runs (122 atoms): 515 to 934 s each on 16 vCPUs (AMD EPYC, Intel Xeon).", "levels of the glass in our DFT code, once with HSE06 and twice with dielectric-dependent PBE0, 6 runs (122 atoms): 294 to 739 s each on 16 vCPUs (AMD EPYC, Intel Xeon).", "melt and quench of the insulator on the channel with PET-MAD, 10 runs (307 atoms): 1,270 to 3,228 s each on 16 vCPUs (AMD EPYC).", "r²SCAN relaxation of the stack in our DFT code, 10 runs (397 atoms): 506 to 1,417 s each on 16 vCPUs (Intel Xeon)."]}